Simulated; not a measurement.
{"formula": "Cs3CaCe2S6", "space_group": "C2/m", "property": "electric field gradients and quadrupole couplings", "method": {"name": "r²SCAN+rVV10", "program": "dft", "known_error": "In our tests on 74 crystals, none a known magnet or with a U, 83 quadrupole couplings lay typically 10% from the measured ones, but small ones can be far off, and in four salts with nearly degenerate d orbitals Fe's Mössbauer splittings were mostly 1.6 to 3 times too large."}, "notes": ["The gradients are for atoms at rest. Vzz is the tensor's principal value of largest size. A coupling is the size of eQVzz/h, for the isotope's tabulated quadrupole moment Q (Stone, IAEA, INDC(NDS)-0833, 2021). A site's number counts its element's sites in the structure's order.", "Spin–orbit coupling is left out, which can move the gradients at and beside Ce. In our tests it moved some heavy elements' by next to nothing, and Bi's in Bi₂Se₃ by over half.", "The gradients are those of the magnetic state, whose order, uneven filling of the orbitals or slight distortion can give a site a gradient or an asymmetry that the structure's symmetry forbids. Where it makes a site's atoms differ, the largest is given. An NQR line leaves out the hyperfine field of that order, which would split it.", "The remaining notes are on the crystal's structure and ground state.", "r²SCAN leaves the 4f electron of trivalent Ce at the Fermi level, which can make an insulator a metal. A partly filled 4f shell has several states in r²SCAN, and a calculation can end in one that is up to 0.1 eV per atom above the lowest.", "r²SCAN+rVV10 can give a metal moments that are too large, or that the real one lacks, and can choose the wrong order."], "caution": "Some of these results are doubtful; see the notes after them.", "structure": {"cell": {"a": 7.244, "b": 12.537, "c": 8.351, "beta": 106.76}, "sites": [["Cs", "2a", 0, 0, 0], ["Cs", "4g", 0, 0.3375, 0], ["Ca", "2d", 0, 0.5, 0.5], ["Ce", "4h", 0, 0.167, 0.5], ["S", "4i", 0.2192, 0, 0.6831], ["S", "8j", 0.2327, 0.3287, 0.6852]], "relaxed_in": "r²SCAN+rVV10", "starting_structure": "a calculated one from the Alexandria database"}, "values": {"sites": {"Cs1": {"Vzz_1e21_V_per_m2": -16.2, "asymmetry": 0.04, "isotope": "133Cs", "quadrupole_coupling_size_MHz": 1.34, "highest_NQR_line_MHz": 0.287}, "Cs2": {"Vzz_1e21_V_per_m2": -16.0, "asymmetry": 0.02, "isotope": "133Cs", "quadrupole_coupling_size_MHz": 1.33, "highest_NQR_line_MHz": 0.285}, "Ca": {"Vzz_1e21_V_per_m2": 1.19, "asymmetry": 0.13, "isotope": "43Ca", "quadrupole_coupling_size_MHz": 1.17, "highest_NQR_line_MHz": 0.251}, "Ce": {"Vzz_1e21_V_per_m2": null}, "S1": {"Vzz_1e21_V_per_m2": -0.21, "asymmetry": 0.79, "Vzz_axis": "along b", "isotope": "33S", "quadrupole_coupling_size_MHz": 0.357, "highest_NQR_line_MHz": 0.197}, "S2": {"Vzz_1e21_V_per_m2": -0.29, "asymmetry": 0.5, "Vzz_axis": "at 37° to its shortest bond (to Ce)", "isotope": "33S", "quadrupole_coupling_size_MHz": 0.485, "highest_NQR_line_MHz": 0.252}}}, "ground_state": {"method": "r²SCAN+rVV10", "program": "dft", "energy_above_hull_meV_per_atom": 0, "magnetic_order": "antiferromagnetic", "kind_of_order_is_decided_in_this_method": false}, "notes_on_the_results": {"notes": ["In 10²¹ V/m², Vzz comes out as +5.83 (asymmetry 0.05) at Ce. That isn't given as a value, since the f shell may be partly filled, and this calculation can't be relied on for which of its orbitals are filled.", "By Löwdin's projections, S1's p orbital along the axis of Vzz holds 1.56 electrons, and the two across it 1.58 each on average; S2's p orbital along the axis of Vzz holds 1.56 electrons, and the two across it 1.59 each on average. These counts move charge from anions to cations, so they compare only between sites with like neighbours, and to about 0.03 electron. In our tests an imbalance of under 0.2 electron followed the gradient poorly.", "At Cs1, Cs2 and Ca, a coarser mesh of k-points may change the gradient by up to a quarter, or by 0.04 × 10²¹ V/m² where it is small.", "The remaining notes are on the crystal's structure and ground state.", "The magnetic order is undecided, since the states that were compared may fill their orbitals differently.", "The ground state's Fermi level lies less than 0.1 eV above a gap of about 1.3 eV, with 2 electrons between them for every 24 atoms, and less than 0.1 eV below a gap of about 0.6 eV, with 2 holes between them for every 24 atoms."]}, "run_times": {"this_property": ["r²SCAN+rVV10 single point with electric field gradients, 2 runs (24 atoms, spin-polarised): 2.0 min (144 k-points) and 4.8 min (280 k-points) on 16 vCPUs (AMD EPYC).", "r²SCAN+rVV10 single point (24 atoms, 120 k-points, spin-polarised): 5.5 min on 16 vCPUs (Intel Xeon).", "Together these used 3.3 vCPU-hours."]}}